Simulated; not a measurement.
{"formula": "GeNb2Te4", "space_group": "P2_1/c", "property": "relaxed structure and formation energy", "method": {"name": "r²SCAN+rVV10", "program": "dft", "known_error": "On layered crystals in our tests, it missed measured formation enthalpies by 0.08 eV per atom and volumes by 1.9% on average. Its competing phases and elements may have used any of our builds. Put on one zero, their energies agreed within 0.13 meV per atom in nine of ten, but about one magnetic run in fifty ended in another state."}, "notes": ["A learned potential took the relaxation's first steps, and DFT finished it. No distortion of lower symmetry was looked for, except any that an order of spins or orbitals brings, so the crystal may be unstable against one.", "The values with spin–orbit coupling rest on a further run, with no atom moved. All the others leave it out.", "The hull is built from a list of measured and predicted phases of these elements, in the same method. Most of those were relaxed by a learned potential and then loosely by DFT, which in a few left the potential's cell as it was.", "In our tests the cohesive energies of 22 transition metals missed by 0.4 eV per atom on average, and a compound carries its elements' errors in proportion.", "A label such as Nb1 counts that element's sites, in the structure's order.", "The formation energy is relative to diamond Ge, bcc Nb and trigonal Te.", "Our list of phases has no other structure of this formula, so none was compared."], "caution": "Some of these results are doubtful; see the notes after them.", "values": {"formation_energy_eV_per_atom": -0.55, "energy_above_hull_meV_per_atom": 0, "cohesive_energy_eV_per_atom": 4.5, "band_gap_eV": 0.1, "gap_is_direct": false, "least_direct_gap_eV": 0.33, "density_g_per_cm3": 6.9, "volume_Å3_per_atom": 26.43, "magnetic_order": "none", "formation_energy_with_spin_orbit_eV_per_atom": -0.543, "band_gap_with_spin_orbit_eV": 0.09, "least_direct_gap_with_spin_orbit_eV": 0.31, "dimensions_of_bonding": 2, "is_polar": false, "nearest_neighbours_Å": {"Ge–Nb": 2.79, "Ge–Te": 2.79}, "neighbours": {"Ge": "4 Nb (2 at 2.79 and 2 at 2.85 Å) and 4 Te (1 at 2.79 and 3 at 2.80 Å)", "Nb1 and Nb2": "2 Ge at 2.79 to 2.85 Å, 6 Te at 2.83 to 2.98 Å and 3 Nb (1 at 2.89 and 2 at 3.54 to 3.55 Å) [NbTe₆ trigonal prism]", "Te1, Te2, Te3 and Te4": "1 Ge at 2.79 to 2.80 Å, 3 Nb at 2.83 to 2.98 Å and 1 Te at 3.32 to 3.33 Å"}, "lowest_mixture_of_other_formulas": [{"formula": "GeNb3Te6", "space_group": "Pnma", "share_of_atoms": 0.952, "formation_energy_eV_per_atom": -0.549, "structure_is_from": "the Materials Project"}, {"formula": "Ge", "share_of_atoms": 0.048}], "energy_above_that_mixture_meV_per_atom": -27}, "structure": {"cell": {"a": 6.483, "b": 7.947, "c": 15.053, "beta": 107.4}, "sites": [["Ge", "4e", 0.25, 0.1253, 0.2495], ["Nb", "4e", 0.144, 0.715, 0.7499], ["Nb", "4e", 0.3558, 0.0344, 0.7503], ["Te", "4e", 0.0564, 0.011, 0.3813], ["Te", "4e", 0.1266, 0.5112, 0.3819], ["Te", "4e", 0.3733, 0.7387, 0.1185], ["Te", "4e", 0.4447, 0.241, 0.1182]], "relaxed_in": "r²SCAN+rVV10", "before_relaxation": {"source": "a calculated one from the Materials Project", "space_group": "P2_1/c", "cell": {"a": 6.522, "b": 8.002, "c": 15.542, "beta": 106.8}, "sites": [["Ge", "4e", 0.2497, 0.1248, 0.2494], ["Nb", "4e", 0.1442, 0.7151, 0.75], ["Nb", "4e", 0.3556, 0.0353, 0.7502], ["Te", "4e", 0.0521, 0.0108, 0.3771], ["Te", "4e", 0.1238, 0.5107, 0.3776], ["Te", "4e", 0.3766, 0.738, 0.1228], ["Te", "4e", 0.4489, 0.2396, 0.1224]]}}, "notes_on_the_results": {"notes": ["With a gap as narrow as this crystal's, r²SCAN+rVV10 can put the wrong valley lowest, as it does in Ge.", "Through its 4 Te, Ge shares edges with 6 Nb. Through its 6 Te, each Nb shares a face with 1 Nb, and edges with 3 Ge and 4 Nb.", "The strongest bonds, judged by their lengths, form layers, and the shortest contact between those is Te–Te at 3.86 Å.", "The relaxed crystal is itself among the listed phases, one from the Materials Project, and the Materials Project or the COD lists a sample in its space group.", "No lower state came from starting with parallel spins.", "The band gap is indirect, from Γ to a point near k = (0, 0.25, 0). At their nearest, the two edges' k-points lie 0.20 Å⁻¹ apart. The least direct gap lies at Γ. Here k is in the reciprocal axes of the conventional cell.", "Spin–orbit coupling changes the gap by at most a third, and on average narrows the direct gaps by under a third of the least one, so the bands are taken not to be inverted by it. Its band edges weren't searched for again with spin–orbit coupling, so its gap with that may be too wide.", "In r²SCAN+rVV10, a gap as narrow as this crystal's is often half the real one, or less."]}, "run_times": {"relaxation_and_ground_state": ["The learned potential PET-MAD, first guess at the structure, which DFT may not use (28 atoms): 13 s on 4 vCPUs (Intel Xeon).", "r²SCAN+rVV10 single point, 4 runs (28 atoms): from 26 s (16 k-points) to 82 s (64 k-points) on 4 vCPUs (Intel Xeon 6975P-C), summing to 3.2 min.", "r²SCAN+rVV10 single point, 2 runs (28 atoms, 48 k-points, spin-polarised, light settings): 37 to 43 s each on 16 vCPUs (Intel Xeon).", "r²SCAN+rVV10 relaxation (28 atoms, 24 k-points, 8 steps): 5 s on one H100 GPU.", "r²SCAN+rVV10 relaxation (28 atoms, 140 k-points, 2 steps): 67 s on 16 vCPUs (Intel Xeon).", "r²SCAN+rVV10 single point with band energies (28 atoms, 36 k-points, bands at 92 k-points): 45 s on 16 vCPUs (AMD EPYC).", "r²SCAN+rVV10 single point with band energies (28 atoms, 36 k-points, bands at 14 k-points): 3 s on one H100 GPU.", "r²SCAN+rVV10+SOC single point with band energies (28 atoms, 16 k-points, bands at 15 k-points): 42 s on 16 vCPUs (AMD EPYC).", "Together these used 76 vCPU-minutes and 8 s of an H100."]}}